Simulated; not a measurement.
{"formula": "BaMg2CoGa", "space_group": "P4/mmm", "property": "electric field gradients and quadrupole couplings", "method": {"name": "r²SCAN", "program": "dft", "known_error": "In our tests on 74 crystals, none a known magnet or with a U, 83 quadrupole couplings lay typically 10% from the measured ones, but small ones can be far off, and in four salts with nearly degenerate d orbitals Fe's Mössbauer splittings were mostly 1.6 to 3 times too large."}, "notes": ["The gradients are for atoms at rest. Vzz is the tensor's principal value of largest size. A coupling is the size of eQVzz/h, for the isotope's tabulated quadrupole moment Q (Stone, IAEA, INDC(NDS)-0833, 2021).", "The gradients are those of the magnetic state, whose order, uneven filling of the orbitals or slight distortion can give a site a gradient or an asymmetry that the structure's symmetry forbids. Where it makes a site's atoms differ, the largest is given. An NQR line leaves out the hyperfine field of that order, which would split it.", "The remaining notes are on the crystal's structure and ground state.", "r²SCAN puts the magnetic metals Cr, Fe and Co too low in energy beside many of their compounds, so one that has been made can seem unstable, most of all where that element is among its competing phases."], "caution": "Some of these results are doubtful; see the notes after them.", "values": {"sites": {"Ba": {"Vzz_1e21_V_per_m2": 0.15, "asymmetry": 0.0, "isotope": "137Ba", "quadrupole_coupling_size_MHz": 0.873, "highest_NQR_line_MHz": 0.436}, "Mg": {"Vzz_1e21_V_per_m2": -3.27, "asymmetry": 0.38, "isotope": "25Mg", "quadrupole_coupling_size_MHz": 15.8, "highest_NQR_line_MHz": 4.6}, "Co": {"Vzz_1e21_V_per_m2": 1.06, "asymmetry": 0.0, "isotope": "59Co", "quadrupole_coupling_size_MHz": 10.8, "highest_NQR_line_MHz": 2.31}, "Ga": {"Vzz_1e21_V_per_m2": -14.5, "asymmetry": 0.0, "Vzz_axis": "along c (towards a neighbouring Co)", "isotope": "69Ga", "quadrupole_coupling_size_MHz": 59.8, "highest_NQR_line_MHz": 29.9}}}, "structure": {"cell": {"a": 5.005, "c": 4.737}, "sites": [["Ba", "1a", 0, 0, 0], ["Mg", "2e", 0, 0.5, 0.5], ["Co", "1d", 0.5, 0.5, 0.5], ["Ga", "1c", 0.5, 0.5, 0]], "relaxed_in": "r²SCAN", "starting_structure": "a calculated one from the Alexandria database"}, "ground_state": {"method": "r²SCAN", "program": "dft", "energy_above_hull_meV_per_atom": 140, "magnetic_order": "antiferromagnetic"}, "notes_on_the_results": {"notes": ["By Löwdin's projections, Ga's p orbital along the axis of Vzz holds 1.07 electrons, and the two across it 0.85 each on average. These counts move charge from anions to cations, so they compare only between sites with like neighbours, and to about 0.03 electron. In our tests such counts followed large changes of a gradient, but not always those of about 10%.", "At Ba, Mg and Co, a coarser mesh of k-points may change the gradient by up to a quarter, or by 0.04 × 10²¹ V/m² where it is small.", "The remaining notes are on the crystal's structure and ground state.", "Only some starts reach its moments, and DFT often gives such a metal moments that the real one lacks, so this one's may not be real."]}, "run_times": {"this_property": ["r²SCAN single point with electric field gradients, 2 runs (10 atoms, spin-polarised): 23 s (9×9×9 k-mesh) and 41 s (1,536 k-points) on 16 vCPUs (AMD EPYC).", "r²SCAN single point (10 atoms, 7×7×7 k-mesh, spin-polarised): 51 s on 4 vCPUs (AMD EPYC).", "Together these used 20 vCPU-minutes."]}}